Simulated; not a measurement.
{"formula": "La2CoIr4P3", "space_group": "P-4m2", "property": "magnetocrystalline anisotropy and orbital moments", "method": {"name": "r²SCAN with spin–orbit coupling, in the projected form, by second variation, summed by tetrahedra", "program": "dft", "known_error": "On 20 ferromagnetic metals in our tests, given their measured structures and orders, it had the measured easy direction for 16 and the anisotropy constant within a factor of two for 10, but another order can reverse its sign. r²SCAN has no unique form for spins that can tilt. On 60 random magnets with small cells, in the DFT code but with smearing, older PAW data and coarser k-meshes, the spin–orbit part in its multicollinear form, which we trust less, differed from the projected form's by a median of 21%, and had the other sign for 6. In the projected form, second variation came within 10% of self-consistent runs for 56 of the 58 of those that had both."}, "notes": ["The anisotropy is for 0 K, and includes the dipolar energy. We haven't tested the orbital moments against measurements.", "An element's sites are numbered as they come in the structure.", "The remaining notes are on the crystal's structure and ground state.", "r²SCAN puts the magnetic metals Cr, Fe and Co too low in energy beside many of their compounds, so one that has been made can seem unstable, most of all where that element is among its competing phases.", "r²SCAN can give a metal moments that are too large, or that the real one lacks, and can choose the wrong order."], "caution": "Some of these results are doubtful; see the notes after them.", "values": {"anisotropy_constant_MJ_per_m3": 0.31, "anisotropy_energy_meV_per_magnetic_atom": 0.33, "easy_axis": "c", "direction_is_clear_of_the_k_point_error": true, "spin_magnetisation_T": 0.17, "orbital_moments_μB": {"spins along c": {"La": -0.008, "Co": 0.06, "Ir3": 0.049, "P1": -0.003}, "spins along a": {"La": -0.004, "Co": 0.071, "Ir3": 0.037, "P1": 0.0}}}, "structure": {"cell": {"a": 4.135, "c": 9.929}, "sites": [["La", "2g", 0, 0.5, 0.2455], ["Co", "1a", 0, 0, 0], ["Ir", "1c", 0.5, 0.5, 0.5], ["Ir", "1d", 0, 0, 0.5], ["Ir", "2g", 0, 0.5, 0.8739], ["P", "1b", 0.5, 0.5, 0], ["P", "2g", 0, 0.5, 0.6362]], "relaxed_in": "r²SCAN", "starting_structure": "a calculated one from the Alexandria database"}, "ground_state": {"method": "r²SCAN", "program": "dft", "energy_above_hull_meV_per_atom": 65, "magnetic_order": "ferromagnetic", "kind_of_order_is_decided_in_this_method": false}, "notes_on_the_results": {"notes": ["Spin–orbit coupling is added to the collinear state by second variation. In r²SCAN the spin moments within atomic spheres are Co 2.05, Ir3 0.20, P1 0.04 μB.", "The easy axis is c. Spins at right angles to it, along a, cost 0.328 meV per magnetic atom more, so K = 0.310 MJ/m³, to within about 0.129 from the k-points and how they are summed.", "In meV per magnetic atom, the energy along a less that along c is made of +0.129 from spin–orbit coupling in second variation with smearing, +0.218 from removing the smearing and −0.019 from the dipolar fields between the atoms (without a sample's shape). Half the change in each element's spin–orbit energy is La −0.004, Co −0.262, Ir +0.454, P −0.005. That splits what two elements cause together equally between them, and would add up to the first part if second order were exact. The shares leave out what removing the smearing adds, so they are at best a rough guide to which element causes the anisotropy.", "Orbital moments are means over a site's atoms, projected on orthogonalised (Löwdin) atomic orbitals, in second variation, and positive where parallel to the atom's spin.", "The anisotropy field 2|K|/M would be 4.6 T and the hardness 3.70, but no field, magnetic hardness or energy product is given as a value where μ₀M is under 0.2 T.", "The elements' parts nearly cancel, so second variation may be far off a self-consistent result.", "The dipolar part is summed over the spin density of the run without spin–orbit coupling. It leaves out each atom's field on itself, taking an atom to be all the points that lie nearest to it. With touching spheres as the atoms, it would be −0.022 meV per magnetic atom, in place of −0.019.", "In its projected form, r²SCAN sees the spin density only along the direction that is being tested, so a tilt of the spins away from that direction has no exchange field.", "The finest k-mesh has 8,748 points. The directions' energies are summed on it by tetrahedra, which have no smearing but converge more slowly with the k-mesh. The density, the spin and orbital moments and the elements' shares have a Gaussian smearing of 0.1 eV. The PAW data and the cutoff, of 627 eV, are the defaults of the DFT code.", "The remaining notes are on the crystal's structure and ground state.", "The magnetic order is undecided, since the lowest states are too close to rank with confidence."]}, "run_times": {"this_property": ["r²SCAN single point (10 atoms, 324 k-points, spin-polarised): 1.8 min on 4 vCPUs (Intel Xeon).", "NumPy and SciPy, dipolar sum over the spin density: 9 s on 4 vCPUs (Intel Xeon).", "r²SCAN single point with force-theorem magnetic anisotropy, continued from the converged state, 2 runs (10 atoms, 324 k-points, spin-polarised): 13 min (2,592-point k-mesh for the non-self-consistent bands) and 56 min (8,748-point k-mesh for the non-self-consistent bands) on 4 vCPUs (Intel Xeon).", "Together these used 4.7 vCPU-hours."]}}